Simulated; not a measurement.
{"formula": "BaSrYNbO6", "space_group": "F-43m", "property": "lattice thermal conductivity", "of": {"temperature_K": 300}, "method": {"name": "harmonic phonons by finite displacements in r²SCAN", "program": "Our DFT code for the forces and phonopy 4.13 for the interpolation, with our own scripts for the force constants and sums", "known_error": "In our tests of r²SCAN, 11 of 136 crystals with a measured structure had an imaginary mode, and in 7 crystals whose lowest mode was at 20i to 73i cm⁻¹, VASP's lay within 9 cm⁻¹ of it."}, "notes": ["The remaining notes are on the crystal's structure and ground state.", "In a wide-gap oxide of Ti, V, Nb, Ta, Mo or W, the gap in r²SCAN is typically 0 to 15% below the measured edge of absorption, by our tests."], "caution": "Some of these results are doubtful; see the notes after them.", "structure": {"cell": {"a": 8.404}, "sites": [["Ba", "4a", 0, 0, 0], ["Sr", "4b", 0.5, 0.5, 0.5], ["Y", "4c", 0.25, 0.25, 0.25], ["Nb", "4d", 0.75, 0.75, 0.75], ["O", "24g", 0.5136, 0.25, 0.25]], "relaxed_in": "r²SCAN", "starting_structure": "a calculated one from the Materials Project"}, "values": {"conductivity_W_per_m_K": null}, "ground_state": {"method": "r²SCAN", "program": "our DFT code", "energy_above_hull_meV_per_atom": 38, "magnetic_order": "none"}, "notes_on_the_results": {"notes": ["No conductivity was calculated, since the Boltzmann equation needs every phonon to be real.", "There are imaginary modes at 8 of the 8 wavevectors that were calculated. The lowest calculated mode is 153i cm⁻¹ at Γ. It has 100% of its kinetic energy on O. O moves furthest. So the crystal would distort at 0 K, unless zero-point motion prevents it. Heat can make such a structure stable, which harmonic phonons can't show.", "The remaining notes are on the crystal's structure and ground state.", "Another structure of this formula, one from the Materials Project in space group P-1, lies 25 meV per atom below the crystal."]}, "run_times": {"this_property": ["Our DFT code, r²SCAN single point, 20 runs: from 7 s (10 atoms, 4×4×4 k-mesh) to 26 s (20 atoms, 32 k-points) on 4 vCPUs, summing to 5.4 min.", "Our DFT code, r²SCAN single point, 44 runs (40 atoms, 16 k-points): 9 to 32 s each on 16 vCPUs, summing to 11 min.", "Our DFT code, r²SCAN DFPT permittivity and Born charges with their ground state (10 atoms, 4×4×4 k-mesh, further k-points of its own for the field's response): 14 s on 4 vCPUs (Intel Xeon).", "phonopy, phonon spectrum and thermal properties from given force constants (10 atoms): 4 s on 4 vCPUs (AMD EPYC).", "phonopy, phonon density of states from given force constants (10 atoms): 3 s on 4 vCPUs (AMD EPYC).", "Together these used 3.3 vCPU-hours."]}}